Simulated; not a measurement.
{"formula": "ScPd4Zn5", "space_group": "P4/mmm", "property": "magnetic ground state among collinear orders", "method": {"name": "r²SCAN", "program": "dft", "known_error": "On metals with no moment on V to Ni or in an f shell in our tests, it told rightly whether a magnet has a net moment or is an antiferromagnet in 4 of 7, gave moments to 7 of 18 that have no magnetic order, and made weak magnets' moments several times too large. Its competing phases and elements may have used any of our builds. Put on one zero, their energies agreed within 0.13 meV per atom in nine of ten, but about one magnetic run in fifty ended in another state."}, "notes": ["The moments are spins alone, and a site's is that within a sphere whose radius is about 0.4 of its atom's shortest bond."], "caution": "Some of these results are doubtful; see the notes after them.", "values": {"magnetic_order": "antiferromagnetic", "kind_of_order_is_decided_in_this_method": false, "net_moment_μB_per_formula_unit": 0.0, "site_moments_μB": {"Sc": [0.16, -0.16]}, "list_of_orders": [{"order": "the ground state's order (spins opposed in all of the Sc–Sc pairs at 15.16 Å)", "energy_meV_per_magnetic_atom": -3.8}, {"order": "parallel spins", "energy_meV_per_magnetic_atom": -3.0}, {"order": "no moments", "energy_meV_per_magnetic_atom": 0}]}, "structure": {"cell": {"a": 3.12, "c": 15.161}, "sites": [["Sc", "1a", 0, 0, 0], ["Pd", "2g", 0, 0, 0.2129], ["Pd", "2g", 0, 0, 0.4045], ["Zn", "1d", 0.5, 0.5, 0.5], ["Zn", "2h", 0.5, 0.5, 0.1215], ["Zn", "2h", 0.5, 0.5, 0.3085]], "relaxed_in": "r²SCAN", "starting_structure": "a calculated one from the Alexandria database"}, "ground_state": {"method": "r²SCAN", "program": "dft", "energy_above_hull_meV_per_atom": 59}, "notes_on_the_results": {"notes": ["By their coarse meshes of k-points, the list's energies can be several meV off.", "In a separate calculation of its elastic constants at 0 K, a strain lowered the structure's energy, so it came out mechanically unstable. These values are for it undistorted.", "The magnetic order is undecided, since the lowest states are too close to rank with confidence. The values are for one of them. Spins are parallel out to 13.95 Å, and opposed in all of the Sc–Sc pairs at 15.16 Å and in all at 15.48 Å. The spins form alternating (001) layers, 15.2 Å apart. Only some starts reach its moments, and DFT often gives such a metal moments that the real one lacks, so this one's may not be real.", "This is the lowest state found from eight collinear starts. The list's distances and energies, per Sc, are from rougher runs with fewer k-points, on the structure relaxed from parallel spins. With the full k-points, and relaxed only where that promised a gain, this state lies 1.0 meV per Sc below parallel spins. Relaxing this order promised next to no gain, so its structure is the one to which the parallel start relaxed."]}}